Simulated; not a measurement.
{"step": "Si3H8* + Br* → SiH3SiH2SiH2* + HBr*", "face": "ScSi(010)", "about": "Part of a network of reactions for the thermal atomic layer deposition of ScSi on itself. The slab was cut from the crystal at rev-vdW-DF2's lattice (a = 3.975, b = 9.870, c = 3.658 Å), and is 7.6 Å thick, with its lowest 50% of atoms held and Sc and Si outermost. In rev-vdW-DF2 it had the lowest surface energy of 26 endings of 9 low-index faces that aren't polar, each in its smallest cell, at chemical potentials midway between those of the film's equilibria with its two neighbouring solids. In rev-vdW-DF2's tests of this slab with Cl, CO and an adatom, a finer k-mesh than the energies' moved an energy of adsorption by up to 0.01 eV (0.6%), a wider cell (where the site was the same) by 0.007 eV (0.3%), and more held layers by 0.02 eV (1.1%), where the percentages are of those energies' mean size. Its low work function can bring the program's warning of density in the vacuum, but 7.5 Å more vacuum moved the energies of HN(CH₃)₂, CH₃ and Br by at most 0.001 eV (0.1% of their binding).", "method": "Plane-wave PAW DFT in our DFT code. rev-vdW-DF2 made the structures and vibrations, from starts that learned potentials proposed, and r²SCAN+rVV10, optB88-vdW and RPBE are single points on those structures. optB88-vdW is close kin to rev-vdW-DF2, so their agreement shows little, and RPBE has no dispersion, so it binds large fragments too weakly. A star marks what is adsorbed. Each fragment is alone in its cell on a clean face, where a film that grows is crowded and rough. Energies are electronic, with no zero-point energy unless they say so. The slab is Sc32Si32, with its lowest 32 atoms held, in a cell of 1.16 nm² by 27.5 Å, with a dipole correction. Its k-mesh is 2×2 shifted for structures and 3×3 for energies, which are extrapolated from a Gaussian smearing of 0.2 eV. Each energy had a search for lower electronic states. rev-vdW-DF2's also tested for a magnet, and the other methods have spin only where it found one. Wavenumbers are with the slab held still, so by the reduced mass the stretch of a bond to one of its atoms is too low, by up to about half where that atom is much the lighter. Reactants and products are each at their lowest found, and apart, from runs that aren't among those timed here. For a metal complex that any cycle doses, a whole silane, H2, O2, O3 and N2O, that is only among the forms in which it lands from the gas. Atoms count as bonded within 1.22 times the sum of their covalent radii plus 0.1 Å, and hollows of different stacking aren't told apart.", "search": "The learned potential PET-MAD began 36 scans and 80 guesses with the bonds half made, and refined the lowest. DFT tried 1 of the lowest paths, and a lower one may exist. Moves between sites and conformers are taken to be faster than the step. One calculator jumped between all these structures, which is the likely cause of any warning on its trajectory's energy.", "known_errors": ["Against 15 barriers of small molecules on Ru, Rh, Ir and NiAl, derived from measurements (three are those of functionals that match molecular beams, one of them RPBE), the mean absolute error was 0.41 eV (46% of the mean size) in rev-vdW-DF2, 0.50 (55%) in r²SCAN+rVV10, 0.35 (39%) in optB88-vdW and 0.16 (18%) in RPBE. On average rev-vdW-DF2 put the 7 from the gas 0.56 eV (77%) too low, the 5 splittings on the surface 0.29 eV (31%) too low and the 3 recombinations 0.28 eV (22%) too high. In rev-vdW-DF2, 29 differences between them of over 0.2 eV (0.87 on average) were 58% off, and 86% had the right sign. So rev-vdW-DF2 missed our pass mark (0.2 eV and 25%, with differences under 50% off and 85% right in sign). RPBE met it. Trends between faces are barely tested. No measured case had a halogen, a precursor or a large ligand, or was on Mo or a silicide.", "A random 162 steps were searched again on PET-MAD alone, about three times as hard and from another seed. In rev-vdW-DF2 its top was over 0.1 eV lower (about 14% of a typical barrier) in 24, and that much higher in 11. Only 10 of the lower ones were converged saddles that lead to the products, and those were at most 0.5 eV lower.", "As a test of the program alone, VASP made r²SCAN+rVV10 single points on the same structures for 1099 steps of smaller fragments without spin. Its barriers differed from our DFT code's by a mean 0.004 eV (0.6% of their mean size), and by at most 0.03."], "outcome": "On the lowest proposed path DFT found no saddle, and its products relaxed straight back to the reactants. The path may rise further, so the barrier is a lower bound for it. The top is no stationary point: DFT relaxed it with its reacting coordinates held where PET-MAD's path was highest, and with springs on any other bond within the adsorbate that was about to part.", "top_above_the_reactants_eV": {"r²SCAN+rVV10": 3.18, "optB88-vdW": 2.91, "RPBE": 2.94}, "reaction_energy_eV": {"rev-vdW-DF2": 2.28, "r²SCAN+rVV10": 2.53, "optB88-vdW": 2.36, "RPBE": 2.3, "range": "0.25 eV, 11% of their mean size (0.25 eV without RPBE)", "signs": "agree"}, "rates": {"about": "By transition-state theory, at kT/h over the highest in free energy of the top and the two sides, with no tunnelling, diffusion or count of equivalent paths. Where two fragments meet, a constant is per site, and is to be multiplied by both coverages. The adsorbate's atoms vibrate harmonically on a rigid slab, with imaginary modes and those under 50 cm⁻¹ raised to that, which understates the entropy of what is loosely bound.", "°C": [200, 300, 400], "forward": {"rev-vdW-DF2_zero_point_change_to_the_top_eV": -0.04, "rev-vdW-DF2_prefactor_over_the_top_at_300_°C_per_s": "5.9e+14", "log10_rate_constant_per_s": {"rev-vdW-DF2": [-16.0, -10.5, -6.7], "r²SCAN+rVV10": [-18.9, -12.9, -8.7], "optB88-vdW": [-16.0, -10.5, -6.6], "RPBE": [-16.2, -10.7, -6.8], "range": [2.9, 2.4, 2.1], "range_without_RPBE": [2.9, 2.4, 2.1]}}, "backward": {"rev-vdW-DF2_zero_point_change_to_the_top_eV": 0.01, "rev-vdW-DF2_prefactor_over_the_top_at_300_°C_per_s": "4.1e+13", "log10_rate_constant_per_s": {"rev-vdW-DF2": [6.7, 7.9, 8.8], "r²SCAN+rVV10": [6.5, 7.8, 8.7], "optB88-vdW": [7.5, 8.6, 9.4], "RPBE": [6.6, 7.9, 8.8], "range": [1.0, 0.8, 0.7], "range_without_RPBE": [1.0, 0.8, 0.7]}}}, "in_rev-vdW-DF2": {"apart": {"Si3H8*": "Si to 2 Sc (×3); H to 1 Sc (×4)", "Br*": "Br to 2 Sc", "HBr*": "Br to 2 Sc", "SiH3SiH2SiH2*": "Si to 2 Sc and 1 Si; H to 1 Sc (×4); Si to 2 Sc (×2)"}, "along_the_path": {"before": {"eV_against_the_top_on_the_structures_mesh": -2.61, "parting_Si1–H4_Å": 1.51, "forming_H4–Br12_Å": 4.36, "bonded": "Si to 2 Sc (×2); H to 1 Sc (×3); Si to 1 Sc; Br to 2 Sc"}, "top": {"eV_against_the_top_on_the_structures_mesh": 0.0, "parting_Si1–H4_Å": 3.27, "forming_H4–Br12_Å": 1.43, "bonded": "Si to 1 Sc (×2); H to 2 Sc; H to 1 Sc (×4); Si to 2 Sc; Br to 2 Sc"}}, "at_the_top": {"bonds_to_the_slab_Å": {"Si1–Sc(s)": [2.79], "H2–Sc(s)": [2.14, 2.27], "H3–Sc(s)": [2.1], "Si5–Sc(s)": [2.97, 3.05], "H7–Sc(s)": [1.95], "Si8–Sc(s)": [3.21], "H9–Sc(s)": [2.29], "H11–Sc(s)": [2.11], "Br12–Sc(s)": [2.99, 3.23]}, "own_bonds_Å": {"Si1–H2": 1.6, "Si1–H3": 1.58, "Si1–Si5": 2.48, "Si5–H6": 1.52, "Si5–H7": 1.63, "Si5–Si8": 2.37, "Si8–H9": 1.53, "Si8–H10": 1.5, "Si8–H11": 1.55, "H4–Br12": 1.43}, "bader_charge_e": -1.47, "bader_charges_e": {"Si1": 0.76, "Si5": 1.06, "Si8": 1.57, "Br12": -0.22}, "work_function_eV": {"clean": 2.93, "with_it": 3.68}, "d_band_centre_of_the_bonded_atoms_when_clean_eV": 1.38, "largest_move_of_a_slab_atom_Å": 0.23, "wavenumbers_cm-1": "356i 61i 52 61 70 71 87 126 133 143 181 232 291 330 374 419 435 529 542 560 602 744 774 826 937 1039 1050 1091 1503 1646 1689 1860 1900 2009 2096 2378", "structure_Å": "Si1 0.00 0.00 2.84; H2 0.61 0.54 1.46; H3 -0.32 -1.33 2.05; H4 2.99 -1.22 3.37; Si5 -2.02 1.36 2.35; H6 -2.68 1.07 3.68; H7 -3.33 2.25 1.95; Si8 -0.53 3.17 2.69; H9 0.89 2.87 2.19; H10 -0.26 3.59 4.10; H11 -0.89 4.55 2.11; Br12 3.81 -2.04 2.54; Sc(s) -0.81 -0.45 0.21; Sc(s) 1.58 2.11 0.14; Sc(s) -3.74 2.11 0.05; Sc(s) -1.25 4.84 0.05; Sc(s) 2.14 -3.23 0.04; Sc(s) 4.56 -0.59 0.04"}}, "run_times": ["a search for a fragment's poses with the learned potential PET-MAD (75 atoms): 835 s on 16 vCPUs (Intel Xeon).", "a search for a step's saddles with the learned potential PET-MAD (76 atoms): 1,876 s on 16 vCPUs (AMD EPYC).", "rev-vdW-DF2 search for a saddle and its ends in our DFT code, with the learned potential PET-MAD choosing the steps (76 atoms): 1,557 s on 16 vCPUs (Intel Xeon).", "rev-vdW-DF2 relaxation of a slab in our DFT code (64 atoms): 66 s on 16 vCPUs (Intel Xeon).", "rev-vdW-DF2 single point on a slab in our DFT code, with a search for lower electronic states, 3 runs (64 to 76 atoms): 44 to 457 s each on 16 vCPUs (AMD EPYC, Intel Xeon).", "r²SCAN+rVV10 single point on a slab in our DFT code, with a search for lower electronic states, 2 runs (64 to 76 atoms): 253 to 309 s each on 16 vCPUs (Intel Xeon).", "optB88-vdW single point on a slab in our DFT code, with a search for lower electronic states, 2 runs (64 to 76 atoms): 57 to 107 s each on 16 vCPUs (Intel Xeon).", "RPBE single point on a slab in our DFT code, with a search for lower electronic states, 2 runs (64 to 76 atoms): 38 to 61 s each on 16 vCPUs (AMD EPYC, Intel Xeon).", "rev-vdW-DF2 force constants of an adsorbate by finite differences in our DFT code, 2 runs (76 atoms): 307 to 515 s each on 16 vCPUs (AMD EPYC, Intel Xeon)."]}